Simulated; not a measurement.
{"material": "amorphous C₄₄H₂₅Si₁₉N₁₂ at 2.730 g/cm³", "family": "covalent amorphous films", "design": {"base": "C", "second": "H", "second_percent": 25, "third": "Si", "third_percent": 19, "fourth": "N", "fourth_percent": 12, "packing": 102}, "nominal_atomic_percent": {"C": 44.0, "H": 25.0, "N": 12.0, "Si": 19.0}, "method": "One cell of this glass, which learned potentials quenched from the melt and DFT then relaxed. One cell's values scatter about the glass's. Springs hindered gas molecules from forming while it was hot, and where there is Si they also hinder any O from bonding to C or H. The density is an input. So fast a quench leaves far more dangling bonds than a real film has, and the composition may really crystallise or unmix. VASP then calculated the cells in r²SCAN+rVV10 at one k-point, without spin. A cell counts as relaxed if no force is over 0.15 eV/Å. A learned potential proposes how the ions follow a strain or a field, and directions in which it slides are pinned. That can leave one cell's modulus a fifth too high. The moduli are Voigt's averages, an upper bound. Neighbours are counted within 0.4 Å of the sum of their covalent radii but not across four-membered rings, and their means are over the atoms other than hydrogen. The mean bond length averages each kind of bond's median, and leaves out bonds to hydrogen. The formation energy is from the elements' crystals and molecules, whose runs had their own cutoff and k-meshes, with no correction. The electrons' responses are plain r²SCAN's. The spectrum is of independent electrons on a finer mesh, with the empty bands raised by HSE06's shift. The index is at 633 nm, from ε∞ in a finite field, with that spectrum's dispersion. A defect's absorption can pull a cell's index below √ε∞.", "check_against_measurements": {"summary": "Against measurements on deposited films, at their measured densities, this method's mean error, and its root-mean-square error in a change, were: Young's modulus 15% high and 31% (9 cases, and 4 with no value); index 31% high and 76% (10 cases, and 7 with no value); dielectric constant κ 4% low and 23% (13 cases, and 1 with no value). Over amorphous materials of all sorts, they were 1% high and 2% for 50 bond lengths, and 1% high and 13% for 53 coordination numbers. The index did no better than predicting no change. No formation energy or thermal conductivity was compared.", "properties": {"Young's modulus": {"bar": "missed, with an error in a change of 31%, against a bar of 22% and 143% for predicting no change", "least_change_taken_as_resolved": "37%"}, "dielectric constant κ": {"bar": "missed, with an error in a change of 23%, against a bar of 15% and 40% for predicting no change", "least_change_taken_as_resolved": "27%"}, "mean bond length": {"bar": "missed, with an error in a change of 2.7% among films, against a bar of 2% and 22% for predicting no change", "least_change_taken_as_resolved": "4%"}, "mean coordination number": {"bar": "missed, with an error in a change of 13% (15% among films), against a bar of 10% and 69% for predicting no change", "least_change_taken_as_resolved": "17%"}}, "failed": {"refractive index": "an error in a change of 76%, against a bar of 3.5% and 18% for predicting no change"}}, "atoms_in_the_cell": {"C": 55, "H": 31, "N": 15, "Si": 24}, "density_g_per_cm3": 2.73, "youngs_modulus_gpa": 246.134, "mean_coordination": 3.585, "mean_bond_length_angstrom": 1.66, "formation_energy_ev_per_atom": 0.022, "pressure_gpa": 17.934, "bulk_modulus_gpa": 197.645, "shear_modulus_gpa": 95.221, "failures": [], "structure_from_the_learned_potential": {"cubic_cell_side_angstrom": 9.86, "positions_angstrom": {"C": [[0.134, 5.141, 2.721], [8.418, 1.006, 3.979], [1.037, 6.125, 2.344], [5.708, 8.511, 7.336], [7.269, 6.332, 0.759], [6.928, 3.952, 1.541], [7.508, 1.688, 9.209], [8.234, 6.422, 1.729], [9.387, 2.456, 0.587], [6.881, 7.527, 0.185], [0.449, 7.402, 2.094], [6.587, 0.188, 0.398], [2.549, 6.27, 6.256], [8.714, 1.825, 2.93], [7.588, 0.237, 9.092], [6.926, 8.737, 1.134], [0.288, 3.919, 3.443], [7.656, 0.936, 6.328], [8.899, 7.613, 1.977], [4.091, 4.419, 3.144], [2.773, 5.938, 7.674], [6.224, 2.64, 1.41], [7.209, 1.58, 0.823], [7.591, 6.49, 5.996], [5.322, 5.842, 8.507], [1.091, 8.389, 1.42], [7.941, 6.747, 4.567], [5.323, 5.615, 6.997], [9.034, 9.582, 9.496], [4.861, 3.749, 9.454], [2.875, 4.522, 2.598], [7.988, 8.216, 4.36], [5.548, 1.985, 2.696], [8.626, 1.475, 1.477], [2.517, 3.582, 8.176], [1.982, 2.579, 9.11], [4.003, 3.841, 8.226], [9.119, 0.06, 1.193], [6.674, 5.014, 0.588], [8.756, 3.231, 3.296], [5.219, 2.677, 0.324], [1.83, 4.932, 8.285], [1.752, 7.951, 0.232], [7.994, 4.11, 2.377], [8.674, 1.253, 5.333], [2.199, 8.322, 4.253], [0.196, 0.26, 8.604], [8.716, 5.272, 2.277], [4.145, 5.273, 7.766], [2.531, 5.097, 5.336], [0.685, 9.769, 1.644], [9.44, 3.048, 7.52], [5.684, 4.888, 9.515], [2.364, 5.804, 2.256], [8.289, 8.798, 1.65]], "H": [[1.3, 0.594, 1.069], [1.779, 5.179, 9.343], [1.751, 9.313, 4.207], [2.645, 1.75, 9.238], [0.737, 0.163, 2.7], [3.091, 6.576, 2.064], [2.001, 7.905, 3.285], [6.678, 0.982, 5.818], [3.456, 6.803, 5.988], [2.796, 6.853, 8.248], [7.236, 6.323, 3.86], [2.639, 5.527, 4.355], [3.375, 4.441, 5.496], [7.709, 8.765, 5.252], [7.268, 8.5, 3.605], [8.23, 4.116, 5.674], [0.466, 6.418, 4.735], [1.006, 7.902, 9.288], [6.249, 1.241, 3.084], [0.124, 5.09, 6.129], [8.27, 3.327, 4.277], [8.964, 8.59, 4.087], [8.867, 6.274, 4.289], [8.979, 8.493, 9.452], [9.321, 6.37, 9.242], [2.147, 6.947, 0.343], [2.339, 3.219, 7.152], [0.862, 4.547, 0.695], [7.783, 0.185, 3.73], [5.039, 5.953, 1.508], [8.779, 3.341, 0.438]], "N": [[4.093, 9.82, 5.446], [4.439, 8.122, 0.17], [4.459, 9.18, 2.82], [2.879, 9.168, 7.909], [4.268, 2.559, 5.499], [6.495, 3.328, 7.035], [9.052, 6.13, 8.293], [2.77, 1.567, 3.448], [1.658, 1.046, 6.16], [6.092, 4.535, 4.528], [5.241, 6.59, 2.264], [5.001, 7.21, 4.717], [0.385, 8.198, 6.613], [3.537, 0.595, 0.663], [4.792, 1.188, 7.9]], "Si": [[7.405, 9.28, 7.465], [4.973, 1.027, 9.611], [4.004, 8.542, 4.331], [3.993, 0.892, 2.334], [3.084, 1.321, 5.174], [6.88, 4.716, 6.059], [5.05, 3.224, 4.053], [0.298, 2.143, 6.01], [4.326, 9.616, 7.098], [1.25, 9.55, 7.311], [7.748, 2.385, 7.568], [1.229, 3.142, 0.809], [5.151, 5.77, 3.723], [0.974, 4.098, 5.132], [4.922, 2.712, 7.095], [5.859, 7.104, 6.196], [5.552, 7.566, 8.888], [1.902, 2.969, 2.872], [8.721, 7.431, 7.158], [3.082, 9.031, 9.618], [1.306, 7.337, 5.494], [0.28, 1.98, 8.813], [0.083, 4.808, 7.682], [5.246, 8.166, 1.704]]}}, "structure_relaxed_by_dft": {"cubic_cell_side_angstrom": 9.86, "positions_angstrom": {"C": [[0.195, 5.081, 2.663], [8.368, 0.976, 3.931], [1.073, 6.094, 2.281], [5.731, 8.522, 7.393], [7.28, 6.346, 0.798], [6.942, 3.956, 1.547], [7.57, 1.704, 9.186], [8.226, 6.44, 1.823], [9.459, 2.441, 0.591], [6.897, 7.534, 0.216], [0.465, 7.383, 2.124], [6.598, 0.202, 0.371], [2.504, 6.146, 6.216], [8.714, 1.773, 2.859], [7.608, 0.235, 9.09], [6.952, 8.763, 1.118], [0.389, 3.777, 3.229], [7.639, 0.895, 6.31], [8.907, 7.63, 2.062], [4.134, 4.461, 3.192], [2.748, 5.932, 7.671], [6.239, 2.646, 1.408], [7.207, 1.601, 0.775], [7.617, 6.407, 6.065], [5.279, 5.858, 8.56], [1.095, 8.376, 1.453], [7.904, 6.742, 4.628], [5.266, 5.651, 7.023], [9.012, 9.566, 9.46], [4.846, 3.75, 9.479], [2.94, 4.543, 2.587], [7.81, 8.211, 4.451], [5.585, 1.991, 2.701], [8.657, 1.456, 1.427], [2.517, 3.595, 8.146], [1.992, 2.484, 8.957], [4.007, 3.846, 8.231], [9.131, 0.046, 1.166], [6.693, 5.025, 0.596], [8.832, 3.171, 3.205], [5.176, 2.694, 0.37], [1.859, 4.945, 8.393], [1.721, 7.973, 0.223], [8.022, 4.088, 2.356], [8.64, 1.216, 5.276], [2.23, 8.28, 4.256], [0.146, 0.293, 8.547], [8.739, 5.272, 2.319], [4.114, 5.291, 7.808], [2.267, 4.958, 5.325], [0.679, 9.763, 1.648], [9.425, 3.128, 7.436], [5.688, 4.892, 9.541], [2.415, 5.816, 2.211], [8.302, 8.817, 1.686]], "H": [[1.327, 0.578, 1.099], [1.937, 5.178, 9.452], [1.745, 9.233, 4.039], [2.577, 1.594, 8.835], [0.708, 0.189, 2.704], [3.127, 6.602, 2.013], [2.121, 7.678, 3.367], [6.638, 0.937, 5.845], [3.447, 6.551, 5.869], [2.736, 6.905, 8.155], [7.239, 6.249, 3.929], [2.449, 5.36, 4.341], [2.999, 4.167, 5.458], [7.313, 8.716, 5.281], [7.21, 8.453, 3.587], [9.064, 4.645, 5.2], [0.432, 6.475, 4.707], [0.943, 8.059, 9.315], [6.271, 1.238, 3.089], [0.238, 5.52, 6.476], [8.399, 3.278, 4.214], [8.791, 8.665, 4.374], [8.868, 6.388, 4.309], [8.978, 8.474, 9.417], [9.129, 6.395, 9.44], [2.058, 6.944, 0.224], [2.323, 3.349, 7.091], [1.111, 4.351, 0.704], [7.684, 0.182, 3.688], [5.123, 5.987, 1.55], [8.928, 3.385, 0.535]], "N": [[4.11, 9.843, 5.477], [4.426, 8.147, 0.214], [4.484, 9.216, 2.856], [2.894, 9.198, 7.924], [4.278, 2.574, 5.52], [6.528, 3.328, 6.991], [9.044, 6.175, 8.458], [2.786, 1.585, 3.484], [1.64, 1.062, 6.149], [6.131, 4.537, 4.579], [5.308, 6.638, 2.308], [5.02, 7.242, 4.753], [0.407, 8.186, 6.641], [3.519, 0.611, 0.69], [4.84, 1.204, 7.92]], "Si": [[7.445, 9.271, 7.46], [4.956, 1.04, 9.642], [4.014, 8.569, 4.36], [4.006, 0.924, 2.353], [3.086, 1.338, 5.196], [6.641, 4.804, 6.191], [5.08, 3.222, 4.073], [0.262, 2.143, 5.926], [4.355, 9.63, 7.127], [1.257, 9.571, 7.31], [7.773, 2.37, 7.509], [1.397, 2.927, 0.733], [5.199, 5.809, 3.76], [0.597, 4.187, 5.046], [4.928, 2.721, 7.109], [5.838, 7.148, 6.251], [5.532, 7.574, 8.936], [2.004, 2.962, 2.777], [8.769, 7.391, 7.232], [3.064, 9.043, 9.644], [1.321, 7.319, 5.506], [0.208, 2.028, 8.74], [0.11, 4.892, 7.795], [5.253, 8.207, 1.734]]}}, "run_times": ["melt and quenches on learned NEPs in LAMMPS, and an anneal on PET-MAD-S 1.6, 6 runs (120 to 125 atoms): 10,136 to 10,728 s each on 4 vCPUs (AMD EPYC).", "r²SCAN+rVV10 relaxation in VASP, 6 runs (120 to 125 atoms): 452 to 1,100 s each on 16 vCPUs (AMD EPYC).", "r²SCAN response to a field in VASP, 2 runs (120 to 123 atoms): 921 to 1,303 s each on 16 vCPUs (AMD EPYC).", "r²SCAN+rVV10 force constants in VASP, 2 runs (120 to 123 atoms): 415 to 861 s each on 16 vCPUs (AMD EPYC, Intel Xeon).", "r²SCAN+rVV10 elastic constants in VASP, 6 runs (120 to 125 atoms): 557 to 1,098 s each on 16 vCPUs (AMD EPYC).", "HSE06 levels in VASP, 4 runs (120 to 123 atoms): 77 to 483 s each on 16 vCPUs (AMD EPYC).", "r²SCAN optical spectrum in VASP, 4 runs (120 to 123 atoms): 313 to 493 s each on 16 vCPUs (AMD EPYC).", "r²SCAN response to a field in VASP, with no result, 2 runs: 55 to 3,721 s each on 16 vCPUs (AMD EPYC)."]}